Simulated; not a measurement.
{"formula": "SrRu4B4", "space_group": "P4_2/n", "property": "relaxed structure and formation energy", "method": {"name": "r²SCAN", "program": "dft", "known_error": "On alloys and other crystals with few anions or none in our tests, it missed measured formation enthalpies by 0.05 eV per atom and volumes by 1.5% on average. Its competing phases and elements may have used any of our builds. Put on one zero, their energies agreed within 0.13 meV per atom in nine of ten, but about one magnetic run in fifty ended in another state."}, "notes": ["A learned potential took the relaxation's first steps, and DFT finished it. No distortion of lower symmetry was looked for, except any that an order of spins or orbitals brings, so the crystal may be unstable against one.", "The hull is built from a list of measured and predicted phases of these elements, in the same method. Most of those were relaxed by a learned potential and then loosely by DFT, which in a few left the potential's cell as it was.", "In our tests the cohesive energies of 22 transition metals missed by 0.4 eV per atom on average, and a compound carries its elements' errors in proportion.", "The states at the Fermi level are averaged over about 0.1 eV.", "Our list of phases has no other structure of this formula, so none was compared."], "values": {"formation_energy_eV_per_atom": -0.374, "energy_above_hull_meV_per_atom": 32, "cohesive_energy_eV_per_atom": 6.12, "band_gap_eV": 0.0, "states_at_fermi_level_per_eV_per_atom": 0.78, "unenhanced_sommerfeld_coefficient_mJ_per_K2_per_mol_of_atoms": 1.83, "density_g_per_cm3": 7.8, "volume_Å3_per_atom": 12.66, "magnetic_order": "none", "dimensions_of_bonding": 3, "is_polar": false, "nearest_neighbours_Å": {"B–B": 1.79, "Ru–B": 2.14, "Sr–B": 2.98}, "neighbours": {"Sr": "12 B (4 at 2.98, 4 at 2.99 and 4 at 3.52 Å) and 8 Ru (4 at 3.18 and 4 at 3.21 Å)", "Ru": "5 B (4 at 2.14 to 2.17 and 1 at 2.70 Å), 6 Ru (1 at 2.72, 4 at 2.78 and 1 at 2.89 Å) and 2 Sr at 3.18 and 3.21 Å", "B": "1 B at 1.79 Å, 5 Ru (4 at 2.14 to 2.17 and 1 at 2.70 Å) and 3 Sr (1 at 2.98, 1 at 2.99 and 1 at 3.52 Å)"}, "lowest_mixture_of_other_formulas": [{"formula": "Sr2Ru7B8", "space_group": "P4_2/m", "share_of_atoms": 0.944, "formation_energy_eV_per_atom": -0.43, "structure_is_from": "the Materials Project"}, {"formula": "Ru", "share_of_atoms": 0.056}], "energy_above_that_mixture_meV_per_atom": 32}, "structure": {"origin_choice": 2, "cell": {"a": 7.541, "c": 4.006}, "sites": [["Sr", "2a", 0.25, 0.25, 0.25], ["Ru", "8g", 0.1061, 0.6415, 0.1398], ["B", "8g", 0.0413, 0.9173, 0.1409]], "relaxed_in": "r²SCAN", "before_relaxation": {"source": "a calculated one from the Alexandria database", "space_group": "P4_2/n", "origin_choice": 2, "cell": {"a": 7.588, "c": 4.032}, "sites": [["Sr", "2a", 0.25, 0.25, 0.25], ["Ru", "8g", 0.1054, 0.6414, 0.1393], ["B", "8g", 0.0413, 0.918, 0.1401]]}}, "notes_on_the_results": {"notes": ["The formation energy is relative to fcc Sr (ferromagnetic in r²SCAN, unlike the real metal; the moments lower that metal by about 8 meV per Sr atom), hcp Ru and α-rhombohedral B.", "No lower state came from starting with parallel or opposed spins."]}, "run_times": {"relaxation_and_ground_state": ["The learned potential PET-MAD, first guess at the structure, which DFT may not use (18 atoms): 8 s on 4 vCPUs (AMD EPYC).", "r²SCAN single point, 3 runs (18 atoms): from 12 s (160 k-points, light settings) to 38 s (54 k-points, spin-polarised) on 4 vCPUs (AMD EPYC), summing to 63 s.", "r²SCAN single point, 10 runs: from 7 s to 20 s (both of those: 18 atoms, 160 k-points, spin-polarised, light settings) on 16 vCPUs (AMD EPYC), summing to 2.1 min.", "r²SCAN relaxation (18 atoms, 160 k-points, 7 steps): 11 s on 16 vCPUs (AMD EPYC).", "r²SCAN single point with band energies (18 atoms, 192 k-points, bands at 150 k-points): 13 s on 16 vCPUs (AMD EPYC).", "Together these used 44 vCPU-minutes."]}}